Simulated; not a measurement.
{"material": "amorphous Si₈₁Al₁₃B₆ oxide", "nominal_atomic_percent": {"Al": 4.48, "B": 2.07, "O": 65.58, "Si": 27.88}, "how_its_cells_were_made": "The learned potential PET-MAD-S 1.6 cooled 6 melts of about 99 atoms (starting temperature 4300 to 4500 K) at 120 K/ps, with its pressure corrected to DFT's, to 45% of their starting temperature, and then to 300 K in a few ps. VASP, in r²SCAN+rVV10 without spin, then relaxed each glass's atoms and volume at 0 K. Springs kept the hot anions from pairing. So fast a quench leaves more disorder than a real glass has, and the composition may really crystallise or unmix.", "cell": "Number 4 of 6. One cell's values scatter about the glass's.", "atoms_in_the_cell": {"Al": 5, "B": 1, "O": 65, "Si": 28}, "structure": {"method": "A learned potential's quench, last relaxed in r²SCAN+rVV10 by our DFT code.", "cubic_cell_side_angstrom": 11.134, "positions_angstrom": {"Al": [[3.97, 9.28, 5.43], [0.24, 9.49, 1.81], [3.21, 10.17, 10.42], [10.02, 8.99, 7.63], [5.6, 0.25, 5.58]], "B": [[7.3, 2.11, 4.12]], "O": [[8.79, 1.91, 7.21], [3.86, 10.99, 6.02], [7.77, 1.95, 2.85], [3.74, 0.2, 0.4], [9.39, 7.1, 4.01], [1.83, 6.27, 4.29], [5.49, 1.59, 1.65], [5.46, 9.85, 4.58], [2.98, 7.26, 2.14], [2.39, 8.51, 7.52], [6.24, 1.41, 4.56], [2.79, 8.73, 4.36], [2.79, 4.82, 10.27], [7.93, 3.02, 4.9], [5.99, 4.02, 6.46], [7.9, 8.2, 6.0], [1.66, 5.97, 6.92], [8.74, 0.42, 9.32], [3.9, 4.17, 8.03], [9.92, 7.42, 10.61], [7.23, 7.05, 10.4], [0.98, 10.77, 2.66], [5.19, 6.68, 0.9], [0.94, 7.23, 9.2], [7.22, 5.9, 4.96], [9.55, 3.78, 0.77], [8.58, 4.51, 6.78], [0.71, 2.15, 3.22], [4.75, 8.3, 6.65], [1.8, 0.85, 5.04], [6.22, 0.3, 9.71], [2.31, 1.43, 7.63], [9.48, 10.5, 7.02], [6.93, 10.59, 2.6], [3.74, 5.03, 5.6], [4.39, 9.68, 8.85], [11.03, 1.16, 8.39], [10.67, 4.3, 3.21], [1.53, 2.47, 9.98], [1.92, 10.94, 9.59], [8.8, 7.55, 8.3], [7.03, 8.07, 3.47], [7.79, 0.69, 0.59], [6.76, 8.98, 8.39], [11.08, 7.95, 6.77], [6.71, 6.33, 7.47], [4.94, 8.96, 2.16], [0.63, 8.05, 2.97], [3.95, 2.4, 5.98], [0.83, 8.95, 0.27], [8.83, 5.13, 9.75], [0.97, 4.2, 0.88], [5.41, 5.1, 9.94], [6.18, 0.03, 7.16], [10.41, 2.88, 5.47], [3.57, 8.59, 11.06], [10.68, 9.42, 9.15], [3.17, 1.12, 2.82], [10.39, 6.18, 1.68], [7.71, 2.73, 10.16], [1.48, 3.91, 5.11], [7.17, 4.83, 0.63], [9.74, 8.84, 1.99], [3.25, 2.81, 0.81], [3.93, 6.82, 8.78]], "Si": [[3.91, 8.24, 8.02], [3.97, 5.24, 9.25], [1.19, 7.38, 7.59], [7.13, 5.15, 6.4], [10.19, 7.45, 2.65], [5.93, 10.38, 8.51], [0.24, 3.3, 4.25], [1.67, 0.86, 3.4], [2.88, 1.18, 6.18], [6.93, 0.92, 1.92], [7.9, 7.32, 4.59], [10.7, 4.58, 1.61], [2.15, 5.31, 5.52], [8.96, 3.06, 6.12], [0.08, 8.3, 10.14], [6.22, 5.94, 11.06], [7.36, 7.8, 7.48], [9.56, 0.68, 7.95], [8.72, 6.76, 9.81], [4.39, 3.88, 6.53], [8.32, 4.05, 10.89], [3.89, 1.42, 1.38], [2.13, 7.6, 3.46], [4.15, 7.89, 1.22], [1.4, 1.18, 8.97], [7.59, 1.09, 10.19], [6.11, 9.35, 3.16], [2.12, 3.55, 11.04]]}}, "density": {"method": "The volume that VASP's r²SCAN+rVV10 gave after the learned potential's quench.", "known_error": "It was 4% from the measured density (root mean square) in 45 oxide glasses and dense films.", "g_per_cm3": 2.37}, "thermal_conductivity": {"method": "Calculated by the harmonic theory of Allen and Feldman, in r²SCAN+rVV10 without spin, by our plane-wave PAW DFT code. That relaxed the cell's atoms again at its volume, to 0.003 eV/Å, and found its force constants by perturbation theory, at 500 eV and Γ. They were interpolated to 4×4×4 wavevectors, with the long-ranged forces of the Born charges. A mode's diffusivity sums its couplings to the others by the heat flux, and we gave that sum's delta function a Gaussian's standard deviation of 1.5 meV, which is four spacings of the lower half of the modes. The modes have Bose–Einstein statistics, and the structure is frozen at every temperature. Anharmonicity, the long free paths of sound waves, any electrons' heat and a film's interfaces are left out.", "known_error": "It usually reads low, and it failed its check on films. For about 55 bulk oxide glasses at room temperature, it gave a median 0.8 of the measured value, and 0.65 to 1.1 for eight in ten. About a quarter of those were measured as diffusivities, which we multiplied by our own heat capacities. For 19 oxide and nitride films the median was 0.8 too, but that range was 0.5 to 1.6, and it predicted the changes between one laboratory's films no better than assuming none. In–Zn and In–Ga–Zn oxides read 0.45 to 0.75, and no oxide of Hf or Zr could be checked. Other temperatures are nearly unchecked, and the cold values can be much lower still, as Si₃N₄'s was at 100 K.", "at_300_k_w_per_m_k": 1.04, "along_x_y_and_z_at_300_k_w_per_m_k": [1.06, 1.0, 1.07], "by_temperature_w_per_m_k": {"100 K": 0.507, "150 K": 0.713, "200 K": 0.857, "250 K": 0.962, "300 K": 1.04, "400 K": 1.15, "500 K": 1.22, "600 K": 1.26}}, "dielectric_response": {"method": "Perturbation theory in r²SCAN+rVV10 by our DFT code, on a shifted 2×2×2 mesh, with the ions' part from the harmonic modes at Γ. One soft mode can dominate that part in a cell.", "known_error": "These weren't themselves checked against measurements. In 356 oxide cells both constants were a median 2% above those of a method in VASP, whose static constant erred by about 25% against measured oxides. That one was 1.6 to 1.8 times too high for five of nine films with much La or Zr, and only 0.4 to 0.6 of the four highest measured constants, those of Nb₂O₅, SrTa₂O₆, LaLuO₃ and a bismuth borate.", "electronic_dielectric_constant": 2.26, "static_dielectric_constant": 4.57, "mean_born_charges_e": {"Al": 2.66, "B": 2.18, "O": -1.64, "Si": 3.26}}, "run_times": ["r²SCAN+rVV10 relaxation, perturbation theory with a field and Allen–Feldman sums in our DFT code (99 atoms): 386 s on 16 vCPUs (AMD EPYC)."]}